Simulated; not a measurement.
{"formula": "LiBO2", "space_group": "I-42d", "property": "second-order optical susceptibility", "method": {"name": "r²SCAN perturbation theory to third order, for the electrons at low frequency with the ions held", "program": "The DFT code, with our own scripts for the figures over directions", "known_error": "In our tests on 17 crystals with gaps over 1.5 eV in r²SCAN, a main entry was typically 15% from the one measured with infrared light and at worst 3 times it, in NaNO₂, and small entries were far rougher."}, "notes": ["The response has local fields but no excitons, and keeps r²SCAN's own gap, which is about 8.1 eV on its k-mesh, though a mesh can miss the band edges.", "d is half of χ⁽²⁾, in Voigt's notation with x, y and z along a, b and c. Symmetry, and Kleinman's at low frequency, gives the entries that aren't listed, and all change sign in the inverted crystal.", "A powder's d is Kurtz and Perry's root mean square over orientations, which ignores phase matching. The largest d is a size, without its sign.", "Miller's ratio is the powder's d over the cube of the mean linear susceptibility.", "The remaining notes are on the crystal's structure and ground state.", "The measured crystal that matches it was made under high pressure, and may be only metastable at normal pressure.", "The gap in r²SCAN is typically 20 to 30% too narrow, by our tests."], "structure": {"cell": {"a": 4.177, "c": 6.535}, "sites": [["Li", "4a", 0, 0, 0], ["B", "4b", 0, 0, 0.5], ["O", "8d", 0.3412, 0.25, 0.125]], "relaxed_in": "r²SCAN", "starting_structure": "a measured one from the Crystallography Open Database"}, "values": {"powder_d_pm_per_V": 0.54, "largest_d_with_pump_and_harmonic_polarised_alike_pm_per_V": 0.74, "light_polarised_for_that_d": "at θ = 55° from z and φ = 45° from x", "d_pm_per_V": {"d14": 0.64}, "refractive_indices_for_light_polarised": {"across c": 1.67, "along c": 1.69}, "miller_ratio_pm_per_V": 0.091}, "ground_state": {"method": "r²SCAN", "program": "dft", "energy_above_hull_meV_per_atom": 0, "magnetic_order": "none"}, "run_times": {"this_property": ["r²SCAN DFPT Raman tensors and χ⁽²⁾ with their ground state (8 atoms, 4×4×4 k-mesh, 5×5×5 k-mesh for the density and further k-points of its own for the field's response): 9 s on 16 vCPUs (AMD EPYC)."]}}